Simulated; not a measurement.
{"formula": "GdAl", "space_group": "Cmcm", "property": "magnetic moments under pressure", "method": {"name": "r²SCAN, from cells of slightly less and more volume with the shape and atoms relaxed, at 0 K", "program": "dft", "known_error": "In our tests of r²SCAN on three strongly magnetic metals, the net moment's fall with pressure was within 12% of the measured one in two of them, but three times too small in YFe₂, and in 29 crystals whose d ln m/d ln V was 1 or more, another meta-GGA found no magnetic order in half, and typically differed by a factor of two in the rest."}, "notes": ["The remaining notes are on the crystal's structure and ground state.", "r²SCAN can choose the wrong magnetic order in a metal."], "structure": {"cell": {"a": 9.095, "b": 7.504, "c": 5.607}, "sites": [["Gd", "8g", 0.1833, 0.3473, 0.25], ["Al", "4a", 0, 0, 0], ["Al", "4c", 0, 0.6945, 0.25]], "relaxed_in": "r²SCAN", "starting_structure": "a calculated one from the Materials Project"}, "values": {"log_moment_slope_with_log_volume": 0.12, "hydrostatic_bulk_modulus_GPa": 63.3}, "ground_state": {"method": "r²SCAN", "program": "dft", "energy_above_hull_meV_per_atom": 30, "magnetic_order": "antiferromagnetic"}, "notes_on_the_results": {"notes": ["With 2% less and more volume (steps of 0.02 in ln V), and the shape and atoms relaxed, in the same magnetic order, the pressure changes by +1.31 and −1.22 GPa, which is a bulk modulus of 63.3 GPa. Each 1% of volume changes a by 0.36%, b by 0.27% and c by 0.36%.", "The integral of the spin density's size, which is 3.90 μB per atom, changes by −0.23% when squeezed and by +0.23% when stretched, so d ln m/d ln V is 0.12.", "The remaining notes are on the crystal's structure and ground state.", "Another structure of this formula, in space group Cmcm too but with its atoms arranged differently, lies 8 meV per atom below the crystal."]}, "run_times": {"this_property": ["r²SCAN relaxation in a fixed cell, 6 runs (16 atoms, 240 k-points, spin-polarised): from 36 s (3 steps) to 57 s (4 steps) on 16 vCPUs, summing to 4.6 min."]}}